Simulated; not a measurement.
{"property": "charge levels of a point defect", "host": "rutile GeO₂", "formula": "GeO2", "space_group": "P4_2/mnm", "defect": "Si on a site of Ge", "symbol": "Si_Ge", "method": "The defects' values and the gaps are calculated by DFT, and not measured. The main ones are the hybrid HSE06's, with PBE0's and r²SCAN's beside them where those were obtained. The program is the DFT code, a plane-wave PAW code, at 420 eV, with one mean-value k-point in each supercell. In every functional the cell is held at r²SCAN's lattice, and the host's sites and the distances between them are r²SCAN's. At each charge r²SCAN relaxed many starts in the small cell (sites, bonds made or broken, spins and random moves), and the best of those in the main cell. HSE06 then relaxed the best few at the charges that might be stable, with further starts where a carrier might settle on one atom. PBE0, whose gap is wider, relaxed HSE06's lowest states again. Charged cells have Kumagai and Oba's correction (Phys. Rev. B 89, 195205), by our own code, with the static permittivity. Band edges are the perfect crystal's in the same functional, a hybrid's from a coarse mesh plus r²SCAN's change to a fine one, and they aren't shifted to the measured gap. As a check of the size, r²SCAN's lowest structures were relaxed again in the large cell. There is no spin–orbit coupling, dispersion term or vibrational energy. Each run's spin is collinear and fixed. Open shells with no net spin were tried only on dangling bonds in a covalent crystal, or where some moments had turned over by themselves. Holes on separate anions were mostly tried only with parallel spins, so their net spin is undecided.", "known_error": "Against 60 measured levels of pairs, most of them in Si and none a deep one in an oxide, this method's HSE06 missed by 0.09 eV on average and by at most 0.42, so close levels or spins may be in the wrong order, and 14 of the 60 came out metastable or at or beyond a band's edge. Against 18 measured binding energies HSE06 missed by 0.21 eV on average and by at most 0.74, nearly always binding too strongly. Other functionals' values weren't checked against measurements. Levels in wide-gap oxides and nitrides are probably less sure, since they move with the share of exact exchange. The large cell moved about 95% of r²SCAN's levels and bindings by 0.09 eV or less, though it tends to move a layered host's further. Searching 61 defects again, with three times the random moves, found a lower state in HSE06 for 5 of them, by 0.2 to 0.5 eV, and at 7 of 183 stable charges.", "definitions": "Each charge has the lowest sites, shape and spin that were found for it, so a level may join states on unlike sites. Levels are thermodynamic. Stable charges, structures and unlabelled values are HSE06's. A level at or just beyond an edge is of a localised state, and may lie inside the real gap, above all where HSE06's is too narrow. Another functional's values are for the same charges, from its own valence band, and may lie outside its own gap. They're left out where no such state was obtained in it, or its lowest isn't counted. A state isn't counted if a carrier has over 30% of its weight spread on the far half of the atoms, so shallow, hydrogen-like levels are missing, and such a donor or acceptor shows as charged across the gap. Nor is one in which the host breaks down at an extreme charge, by joining its anions with more holes than the parts bring or by further atoms leaving their sites, though most that have a milder charge's shape do count, as do most pairs with v_O at +2. Such states weren't searched in full. A state's energy is its cell's less the perfect cell's, with its electrons exchanged at the valence band's top and no reservoir for its atoms. Its nearest atoms are in Å from its middle. An atom's moment is the spin in its share of the cell, which can be a neighbour's dangling bond's. A small v is a vacancy.", "notes_with_values_in_HSE06_unless_they_name_another_method": [], "band_gap_eV": {"HSE06": 3.74, "PBE0": 4.47, "r2SCAN": 2.52}, "stable_charges_in_HSE06": [0], "charge_transition_levels": [], "states": [{"method": "HSE06", "charge": 1, "stable_for_fermi_levels_eV": null, "net_spin_μB": 1, "structure": "One Si lies on a 6-fold site of Ge, with 6 O at 1.74 to 1.95 Å. Its largest moments, in μB, are 0.76 on O.", "energy_eV": {"HSE06": 3656.853}, "of_which_Kumagai_Oba_correction_eV": 0.081}, {"method": "HSE06", "charge": 0, "stable_for_fermi_levels_eV": [0.0, 3.74], "net_spin_μB": 0, "structure": "One Si lies on a 6-fold site of Ge, with 6 O at 1.79 to 1.85 Å.", "energy_eV": {"HSE06": 3656.689}, "of_which_Kumagai_Oba_correction_eV": 0, "nearest_atoms": ["Si 0.00 0.00 0.00", "O 0.83 -0.83 1.36", "O 0.83 -0.83 -1.36", "O -0.83 0.83 1.36", "O -0.83 0.83 -1.36", "O 1.31 1.31 0.00", "O -1.31 -1.31 0.00"]}], "search": {"charges_tried": [-2, -1, 0, 1], "r2SCAN_relaxations_in_the_small_cell": 133, "r2SCAN_relaxations_in_the_main_cell": 4, "HSE06_relaxations": 5}, "host_crystal": {"lattice": "relaxed in r²SCAN", "primitive_cell_Å": ["0.0000 0.0000 2.8698", "4.4105 0.0000 0.0000", "0.0000 4.4105 0.0000"], "atoms_Å": ["Ge 0.0000 0.0000 0.0000", "Ge 2.2052 2.2052 1.4349", "O 1.3496 1.3496 0.0000", "O 3.0609 3.0609 0.0000", "O 0.8556 3.5549 1.4349", "O 3.5549 0.8556 1.4349"], "static_permittivity_in_r2SCAN_xx_yy_zz": [14.1, 14.1, 10.4], "supercells": {"small": {"atoms": 84, "nearest_image_Å": 9.7}, "main": {"atoms": 144, "nearest_image_Å": 12.3, "matrix": [[3, 0, 2], [-3, 2, 0], [-3, 0, 2]], "k_point": [0.23, -0.23, 0.25]}, "large": {"atoms": 360, "nearest_image_Å": 16.4}}}, "run_times": ["search of many r²SCAN relaxations, four at a time, in the small cell, 4 runs (84 atoms): 326 to 849 s each on 16 vCPUs (AMD EPYC).", "r²SCAN relaxation, in the main cell, 5 runs: 38 to 118 s each on 8 vCPUs (AMD EPYC, Intel Xeon).", "HSE06 band edges, in the primitive cell (6 atoms): 9 s on 32 vCPUs (AMD EPYC).", "r²SCAN band edges, in the primitive cell, 2 runs (6 atoms): 5 to 11 s each on 32 vCPUs (AMD EPYC).", "HSE06 relaxation, in the main cell, 6 runs: 5 to 18 s each on one H100.", "r²SCAN relaxation, in the large cell, 2 runs: 5 to 6 s each on one H100.", "PBE0 relaxation, in the main cell, 3 runs: 5 to 10 s each on one H100.", "PBE0 band edges, in the primitive cell (6 atoms): 12 s on 32 vCPUs (AMD EPYC)."]}